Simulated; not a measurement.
{"formula": "CuC5O2N2H3Br", "space_group": "Pmc2_1", "property": "electric field gradients and quadrupole couplings", "method": {"name": "r²SCAN+rVV10", "program": "dft", "known_error": "In our tests on 74 crystals, none a known magnet or with a U, 83 quadrupole couplings lay typically 10% from the measured ones, but small ones can be far off, and in four salts with nearly degenerate d orbitals Fe's Mössbauer splittings were mostly 1.6 to 3 times too large."}, "notes": ["The gradients are for atoms at rest. Vzz is the tensor's principal value of largest size. A coupling is the size of eQVzz/h, for the isotope's tabulated quadrupole moment Q (Stone, IAEA, INDC(NDS)-0833, 2021). A site's number counts its element's sites in the structure's order.", "The gradients are those of the magnetic state, whose order, uneven filling of the orbitals or slight distortion can give a site a gradient or an asymmetry that the structure's symmetry forbids. Where it makes a site's atoms differ, the largest is given. An NQR line leaves out the hyperfine field of that order, which would split it.", "Our tests had no ²H, and no ¹⁴N in a molecule. Where water or a CH₃, NH₃ or NH₄ group turns, a measured coupling is an average, and can be far smaller.", "The remaining notes are on the crystal's structure and ground state.", "r²SCAN binds monovalent Cu in oxides too weakly against divalent Cu and the metal, by about 0.1 eV for each Cu atom in our test against measurement. So it makes Cu₂O unstable against CuO and Cu, though the real one is stable. r²SCAN binds monovalent Cu in halides too weakly against divalent Cu and the metal, by 0.3 to 0.5 eV for each Cu atom in our tests against measurement. So it makes the real CuCl, CuBr and CuI unstable, and halides with less Cu too stable.", "Without a U, r²SCAN+rVV10 can turn an insulating salt or complex with moments into a metal.", "r²SCAN+rVV10 can give a metal moments that are too large, or that the real one lacks, and can choose the wrong order."], "caution": "Some of these results are doubtful; see the notes after them.", "values": {"sites": {"Cu": {"Vzz_1e21_V_per_m2": -3.19, "asymmetry": 0.52, "Vzz_axis": "at 84° to its shortest bond (to N)", "isotope": "63Cu", "quadrupole_coupling_size_MHz": 17.0, "highest_NQR_line_MHz": 8.87}, "C1": {"Vzz_1e21_V_per_m2": 2.51, "asymmetry": 0.97}, "C2": {"Vzz_1e21_V_per_m2": 3.15, "asymmetry": 0.13}, "C3": {"Vzz_1e21_V_per_m2": 3.45, "asymmetry": 0.02}, "C4": {"Vzz_1e21_V_per_m2": 3.96, "asymmetry": 0.77}, "O": {"Vzz_1e21_V_per_m2": -10.6, "asymmetry": 0.8, "isotope": "17O", "quadrupole_coupling_size_MHz": 6.54, "highest_NQR_line_MHz": 1.79}, "N": {"Vzz_1e21_V_per_m2": -6.27, "asymmetry": 0.18, "isotope": "14N", "quadrupole_coupling_size_MHz": 3.1, "highest_NQR_line_MHz": 2.47}, "H1": {"Vzz_1e21_V_per_m2": 2.87, "asymmetry": 0.03, "isotope": "2H", "quadrupole_coupling_size_MHz": 0.198, "highest_NQR_line_MHz": 0.15}, "H2": {"Vzz_1e21_V_per_m2": 3.13, "asymmetry": 0.07, "isotope": "2H", "quadrupole_coupling_size_MHz": 0.217, "highest_NQR_line_MHz": 0.166}, "Br": {"Vzz_1e21_V_per_m2": 27.3, "asymmetry": 0.29, "isotope": "79Br", "quadrupole_coupling_size_MHz": 204, "highest_NQR_line_MHz": 103}}}, "structure": {"cell": {"a": 5.634, "b": 6.397, "c": 9.296}, "sites": [["Cu", "2a", 0, -0.0101, 0], ["C", "2b", 0.5, 0.0899, 0.0311], ["C", "2b", 0.5, 0.1224, 0.4627], ["C", "2b", 0.5, 0.4601, 0.1633], ["C", "4c", 0.2929, 0.3609, 0.1268], ["O", "4c", 0.2994, 0.2021, 0.4387], ["N", "4c", 0.2908, 0.1759, 0.0606], ["H", "2b", 0.5, 0.3911, 0.7184], ["H", "4c", 0.129, 0.4354, 0.1535], ["Br", "2a", 0, 0.1735, 0.7534]], "relaxed_in": "r²SCAN+rVV10", "starting_structure": "a measured one from the Crystallography Open Database"}, "ground_state": {"method": "r²SCAN+rVV10", "program": "dft", "energy_above_hull_meV_per_atom": 249, "magnetic_order": "ferromagnetic", "kind_of_order_is_decided_in_this_method": false}, "notes_on_the_results": {"notes": ["By Löwdin's projections, Cu's d orbitals hold 9.38 electrons, and dxy + dx²−y² − (dxz + dyz)/2 − dz² is −0.16, with z along the axis of Vzz. These counts move charge from anions to cations, so they compare only between sites with like neighbours, and to about 0.03 electron. A positive imbalance makes Vzz more positive, but uneven p orbitals, which aren't counted, often outweigh it.", "At C1, C2, C3, C4, O, N, H1, H2 and Br, a coarser mesh of k-points may change the gradient by up to a quarter, or by 0.04 × 10²¹ V/m² where it is small.", "Where the asymmetry is near 1, Vzz's sign and axis say little.", "The remaining notes are on the crystal's structure and ground state.", "Its cell's a ends 6% longer than in the measured structure from which it began, which is beyond the usual error.", "The magnetic order is undecided, since the lowest states are too close to rank with confidence.", "The ground state's Fermi level lies about 0.5 eV below a gap of about 1.0 eV, with 2 holes between them for every 28 atoms."]}, "run_times": {"this_property": ["r²SCAN+rVV10 single point with electric field gradients, 2 runs (28 atoms, spin-polarised): 54 s (180 k-points) and 86 s (288 k-points) on 16 vCPUs (AMD EPYC).", "r²SCAN+rVV10 single point (28 atoms, 288 k-points, spin-polarised): 1.8 min on 16 vCPUs (AMD EPYC).", "Together these used 65 vCPU-minutes."]}}